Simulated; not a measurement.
{"formula": "V4SiAs2", "space_group": "I4/mcm", "property": "altermagnetism and spin splitting", "method": {"name": "r²SCAN", "program": "dft", "known_error": "Its classing of a given order agreed with a second analysis for all 137 antiferromagnets in our tests, and r²SCAN overstated the largest splitting by 40% in the one metal that we set against photoemission (Yang et al., arXiv:2405.12575)."}, "notes": ["The remaining notes are on the crystal's structure and ground state.", "r²SCAN can give a metal moments that are too large, or that the real one lacks, and can choose the wrong order."], "values": {"is_altermagnet": true, "largest_spin_moment_within_a_sphere_μB": 1.1, "wave_type": "g", "mean_splitting_in_the_top_1_eV_of_filled_states_eV": 0.017, "mean_splitting_in_the_bottom_1_eV_of_empty_states_eV": 0.027, "largest_splitting_in_those_filled_states_eV": 0.122, "largest_spin_polarisation_of_a_current_percent": 0, "is_clearly_below_other_sorts_of_order": null, "best_other_order_less_best_altermagnet_meV_per_magnetic_atom": 29}, "structure": {"cell": {"a": 9.477, "c": 4.589}, "sites": [["V", "16k", 0.0829, 0.2158, 0], ["Si", "4a", 0, 0, 0.25], ["As", "8h", 0.1505, 0.6505, 0]], "relaxed_in": "r²SCAN", "starting_structure": "a guess, made by putting other elements into another crystal's structure, and relaxing or resizing it with learned potentials"}, "ground_state": {"method": "r²SCAN", "program": "dft", "energy_above_hull_meV_per_atom": 45, "magnetic_order": "antiferromagnetic"}, "notes_on_the_results": {"notes": ["In the calculated order, spins are opposed in all of the V–V pairs at 2.70 Å and in all at 2.78 Å. The real crystal's pattern can be another.", "It is an altermagnet, of g-wave type. No translation or inversion takes one spin's atoms to the other's, but a twofold rotation does. So the two spins' bands are split, with a sign that changes across four surfaces through Γ. Of the orders that were searched, the best that isn't an altermagnet lies 35 meV per V higher. An order that alternates from cell to cell is no altermagnet. For each of the 3 distinct ways to double the cell, the one that is most like this order was also run, with no atom moved from this order's own relaxed structure. The lowest of those, which alternates across the (110) planes, lies 29 meV per V higher. The energy that is given for the best other order counts the lowest of the doubled cells too.", "The splittings leave out spin–orbit coupling, and are between each band and the same band of the other spin at its k-point. A mean splitting is over a mesh of 1,009 k-points that is skewed to keep off the planes where symmetry allows no splitting. The largest splitting found in the top 1 eV of the filled states is 0.12 eV, between −0.34 and −0.21 eV from the Fermi level, at a point near k = (0.67, 0.2, 0.02). Bands are paired in order of energy, which understates a splitting where they cross. By its symmetry, a current is unpolarised in every direction. Here k is in the reciprocal axes of the conventional cell."]}, "run_times": {"this_property": ["r²SCAN single point with band energies (14 atoms, 648 k-points, bands at 504 k-points, spin-polarised): 2.0 min on 16 vCPUs (Intel Xeon).", "r²SCAN single point, 5 runs (spin-polarised): from 12 s to 2.7 min (both of those: 28 atoms, 96 k-points) on 16 vCPUs, summing to 6.0 min.", "Together these used 2.1 vCPU-hours."]}}